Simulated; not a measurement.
{"formula": "As2Se3", "space_group": "Pnma", "property": "lattice thermal conductivity", "of": {"temperature_K": 300}, "method": {"name": "harmonic phonons by finite displacements in r²SCAN+rVV10", "program": "Our DFT code for the forces and phonopy 4.13 for the interpolation, with our own scripts for the force constants and sums", "known_error": "In our tests of r²SCAN, 11 of 136 crystals with a measured structure had an imaginary mode, and in 7 crystals whose lowest mode was at 20i to 73i cm⁻¹, VASP's lay within 9 cm⁻¹ of it."}, "notes": ["Those differ slightly, which adds to the error of any difference between the runs, and can by itself fail a check.", "Wavevectors q are in the reciprocal axes of the conventional cell."], "caution": "The crystal's structure or ground state is in some doubt; see the notes after the results.", "values": {"conductivity_W_per_m_K": null}, "structure": {"cell": {"a": 11.735, "b": 3.711, "c": 11.447}, "sites": [["As", "4c", 0.0521, 0.25, 0.1738], ["As", "4c", 0.3696, 0.25, 0.9599], ["Se", "4c", 0.0564, 0.25, 0.6239], ["Se", "4c", 0.2081, 0.25, 0.313], ["Se", "4c", 0.3675, 0.25, 0.5557]], "relaxed_in": "r²SCAN+rVV10", "starting_structure": "a calculated one from the Open Quantum Materials Database"}, "ground_state": {"method": "r²SCAN+rVV10", "program": "our DFT code", "energy_above_hull_meV_per_atom": 34, "magnetic_order": "none"}, "notes_on_the_results": {"notes": ["No conductivity was calculated, since the Boltzmann equation needs every phonon to be real.", "There are imaginary modes at 4 of the 8 wavevectors that were calculated. The lowest calculated mode is 32i cm⁻¹ at q = (0, 1/2, 0). It has 91% of its kinetic energy on As, and moves the atoms mostly along c. As moves furthest. So the crystal would distort at 0 K, unless zero-point motion prevents it. Heat can make such a structure stable, which harmonic phonons can't show.", "The remaining notes are on the crystal's structure and ground state.", "The crystal lies 34 meV per atom above another structure of this formula, a measured one (COD 9011471) in space group P2_1/c, whose strongest bonds, judged by their lengths, form layers.", "At its size, the gap in r²SCAN+rVV10 is typically 20 to 40% too narrow, by our tests, and can be under half the real one."]}, "run_times": {"this_property": ["Our DFT code, r²SCAN+rVV10 single point, 83 runs: from 33 s (20 atoms, 128 k-points) to 3.1 min (40 atoms, 64 k-points) on 16 vCPUs (AMD EPYC), summing to 2.4 h.", "Our DFT code, r²SCAN DFPT permittivity and Born charges with their ground state (20 atoms, 48 k-points, 400-point k-mesh for the field's response in a reduced basis): 22 min on 16 vCPUs (AMD EPYC).", "Our DFT code, r²SCAN DFPT permittivity and Born charges with their ground state (20 atoms, 180 k-points, further k-points of its own for the field's response): 6.8 min on 16 vCPUs (AMD EPYC).", "phonopy, phonon spectrum and thermal properties from given force constants (20 atoms): 3 s on 4 vCPUs (AMD EPYC).", "phonopy, phonon density of states from given force constants (20 atoms): 2 s on 4 vCPUs (AMD EPYC).", "Together these used 46 vCPU-hours."]}}